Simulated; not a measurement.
{"site": "a vacancy of O", "place": "2.6 Å into the amorphous SiO₂ from interface 1, the upper (001) face of Si₀.₇₅Ge₀.₂₅ under SiO₂", "stack": "HfO₂/SiO₂ on Si₀.₇₅Ge₀.₂₅(001)", "model": "The clean cell has 289 atoms and is 10.9 × 10.9 Å in the plane. It repeats 16 Å of Si₀.₇₅Ge₀.₂₅, 6 Å of amorphous SiO₂, 10 Å of amorphous HfO₂ and 6 Å of amorphous SiO₂, with no vacuum. The cell is a periodic stack of 16 Å of Si₀.₇₅Ge₀.₂₅(001), at Si's r²SCAN lattice in the plane, and 10 Å of amorphous HfO₂, of about 9.5 g/cm³, with 6 Å of amorphous SiO₂ between them on each side. The alloy is ordered, and its outermost plane on each face is all Si. The channel's two faces have 24 Si–O and 4 Si–H bonds, and 2 Si–Si between their own atoms. The film has just enough oxygen to close every shell. The learned potentials NEP89 and PET-MAD melted the film and cooled it over about 160 ps, with restraints that kept the faces' chosen bonds, the layers and a small dipole, and kept it from crystallising. It was chosen from several such quenches for a clean gap and a weak field in the channel, in r²SCAN, as HfO₂/SiO₂ on Si(001), whose elements were then changed. r²SCAN made and undid 12 defects in it, to let it settle, and relaxed its atoms and its period. A real interface has many local structures, and this is only one model.", "method": "Plane-wave PAW DFT in our DFT code, with waves that fade out about a cutoff of 510 eV and end at 561, the one k-point (¼, ¼, ¼) and 0.01 eV of Gaussian smearing. A model of springs sketched routes for this step, with its possible partners and the sides from which they meet. PET-MAD and another learned potential followed those, and proposed 8 routes. The meta-GGA r²SCAN took a single point at each one's top, and relaxed the ends of each, with all atoms free in a fixed lattice. It ran a climbing-image nudged elastic band of five inner images on 3 of them, and the one with about the lowest top is given, with a preference for the named bonds and for low ends. The screened hybrid HSE06 then relaxed that route's ends and band again. The values in the double range-separated hybrid HISS are single points on HSE06's structures. The values in r²SCAN+rVV10 and the GGA RPBE are single points on r²SCAN's structures. The periodic images of each stage's fitted dipole are removed by this study's own model of layered dielectrics. Every functional's start, top and end were solved with a search for lower electronic states. This is one step at one site of one model, and another mechanism can be lower. The energies have no vibrations, tunnelling or temperature.", "known_errors": "Against 10 measured activation energies of H₂'s reaction with dangling bonds and of the H's loss, with zero-point terms, HSE06 was 0.35 eV off on average (16% of their size). That missed our marks, but beat predicting no change between like cases. The others' mean misses were: HISS 0.36 eV (17%), r²SCAN 0.39 eV (18%). At the Si and Ge of a channel, its barriers counted from H₂ in the gas were on average 0.33 eV too low (21%), and its energies to free an H atom 0.48 eV too high (18%). Some of the measured barriers count from H₂ dissolved in the oxide, which could move that first error by 0.1 eV (6%) either way. Those are all in Si, SiGe, SiC or SiO₂, and no other material's, passivant's or step's energy was checked. In 162 cases drawn at random, a wider search from another seed found a top over 0.1 eV lower in r²SCAN for 11, by up to 1.05 eV (65% of its barrier). In 124 cases, VASP's r²SCAN barrier on the same structures differed by 0.01 eV on average (0.9%). A site alone was relaxed once from the clean stack's structure, with no search for lower forms. ", "notes": ["The path was begun for the named step, so a more direct one between these ends can be much lower.", "In HSE06 and r²SCAN the step between the relaxed ends differs from its name, as Si217–Si251 is parted at both ends.", "In r²SCAN another route's start, with the reactants placed otherwise, lies 0.27 eV under this one's, so the barrier from there is that much higher."], "conventions": "The reaction energy is the end's less the start's. Each is this route's own local minimum, with the reactants or the products side by side, and their lowest form can lie well under it. Atoms keep their numbers in the clean stack, but for added ones and the site's own H, which follow those, and z runs across the layers. Each near atom is given in one periodic image, so a bond may cross the cell's edge. An IAO charge is an atom's charge in our DFT code's intrinsic atomic orbitals.", "bonds_in_HSE06": {"broken": ["F290–H291"], "formed": ["Hf140–O277", "O190–Hf230", "Si217–H291", "Si251–F290"]}, "barrier_eV": {"HSE06": 0.78, "HISS": 0.86, "r²SCAN": 0.7, "r²SCAN+rVV10": 0.72, "RPBE": 0.65}, "reverse_barrier_eV": {"HSE06": 4.57, "HISS": 4.92, "r²SCAN": 4.46, "r²SCAN+rVV10": 4.41, "RPBE": 4.19}, "reaction_energy_eV": {"HSE06": -3.79, "HISS": -4.07, "r²SCAN": -3.76, "r²SCAN+rVV10": -3.69, "RPBE": -3.54}, "eV over the neutral site alone and HF in the gas": {"start": {"HSE06": 0.48, "HISS": 0.45, "r²SCAN": 0.22, "r²SCAN+rVV10": 0.04, "RPBE": 0.93}, "top": {"HSE06": 1.26, "HISS": 1.3, "r²SCAN": 0.92, "r²SCAN+rVV10": 0.75, "RPBE": 1.58}, "end": {"HSE06": -3.31, "HISS": -3.62, "r²SCAN": -3.54, "r²SCAN+rVV10": -3.65, "RPBE": -2.61}}, "agreement_of_the_functionals": {"spread_of_the_barrier": "0.21 eV, or 27% of HSE06's barrier", "all_give_the_reaction_energy_one_sign": true}, "paths": {"HSE06": {"distance_along_it_angstrom": [0.0, 0.79, 1.66, 2.95, 4.4, 5.92, 7.5], "uncorrected_energy_eV": [0.0, 0.15, 0.05, 0.78, -2.79, -3.52, -3.79], "lengths_angstrom": {"Hf140–O277": [3.09, 3.11, 3.05, 3.05, 3.12, 2.95, 2.74], "O190–Hf230": [3.1, 3.09, 3.1, 3.09, 3.07, 2.97, 2.66], "Si217–Si251": [2.77, 2.77, 2.87, 3.34, 3.79, 4.0, 4.1], "Si217–H291": [2.38, 2.21, 2.34, 1.94, 1.44, 1.45, 1.45], "Si251–F290": [2.47, 1.97, 2.47, 2.2, 1.62, 1.58, 1.59], "F290–H291": [0.97, 1.17, 0.97, 1.07, 1.94, 2.1, 2.23]}}, "r²SCAN": {"distance_along_it_angstrom": [0.0, 0.77, 1.71, 2.89, 4.24, 5.42, 6.59], "uncorrected_energy_eV": [0.0, 0.36, 0.7, -2.22, -3.4, -3.6, -3.76], "lengths_angstrom": {"Hf140–O277": [3.07, 3.03, 3.03, 3.08, 3.03, 2.83, 2.69], "O190–Hf230": [3.12, 3.12, 3.11, 3.11, 3.06, 2.87, 2.63], "Si217–Si251": [2.78, 3.03, 3.33, 3.61, 3.94, 4.0, 4.08], "Si217–H291": [2.39, 2.24, 1.95, 1.45, 1.45, 1.45, 1.45], "Si251–F290": [2.5, 2.62, 2.27, 1.67, 1.59, 1.58, 1.59], "F290–H291": [0.98, 0.94, 1.11, 1.88, 2.13, 2.13, 2.24]}}}, "hydrogen's_vibrations_in_r²SCAN": {"moving_atoms_with_all_others_held": ["H291"], "harmonic_modes_per_cm": {"start": [826, 1096, 2743], "top": ["206i", 836, 1385], "end": [829, 967, 2396]}, "zero_point_energy_to_add_eV": {"barrier": {"H": -0.151, "D": -0.107}, "reverse_barrier": {"H": -0.122, "D": -0.086}, "reaction_energy": {"H": -0.029, "D": -0.021}}}, "rates": {"about": "Estimates as (kT/h) exp(−barrier/kT), with any zero-point term above, and with no entropy or tunnelling. They are for atoms that already lie as at that end, so the supply of a reactant isn't in them. A barrier under 0.15 eV has none, nor has a path with no top between its ends, or an end that is held or that lies over a dip. The isotope ratio is from the harmonic partition functions of the modes above. An error of 0.1 eV is a factor of 18 at 125 °C, and of 6 at 400 °C.", "forward at 125 °C": {"log10_per_second": {"HSE06": 5.0, "HISS": 3.9, "r²SCAN": 6.0, "r²SCAN+rVV10": 5.7, "RPBE": 6.6}, "spread_in_decades": 2.7, "rate_over_that_with_D_for_every_moving_H": 3.7}, "forward at 400 °C": {"log10_per_second": {"HSE06": 8.4, "HISS": 7.8, "r²SCAN": 9.0, "r²SCAN+rVV10": 8.9, "RPBE": 9.4}, "spread_in_decades": 1.6, "rate_over_that_with_D_for_every_moving_H": 2.3}, "reverse at 125 °C": {"log10_per_second": {"HSE06": -43.4, "HISS": -47.8, "r²SCAN": -42.0, "r²SCAN+rVV10": -41.4, "RPBE": -38.6}, "spread_in_decades": 9.2, "rate_over_that_with_D_for_every_moving_H": 2.9}, "reverse at 400 °C": {"log10_per_second": {"HSE06": -20.2, "HISS": -22.8, "r²SCAN": -19.3, "r²SCAN+rVV10": -19.0, "RPBE": -17.3}, "spread_in_decades": 5.5, "rate_over_that_with_D_for_every_moving_H": 2.0}}, "electrons_in_HSE06": {"gap of Si₀.₇₅Ge₀.₂₅, eV": 0.91, "start": {"iao_charges": {"F290": -0.49, "H291": 0.43, "Si251": 1.41, "Si217": 1.33}}, "top": {"iao_charges": {"F290": -0.5, "H291": 0.24, "Si251": 1.61, "Si217": 1.33}, "localised orbitals over the valence edge of Si₀.₇₅Ge₀.₂₅": [{"eV": -1.88, "spin": "both", "filling": 1.0, "largest_shares": {"H291": 0.12, "Si217": 0.1, "F290": 0.06, "Si251": 0.04}}]}, "end": {"iao_charges": {"F290": -0.54, "H291": -0.18, "Si251": 1.89, "Si217": 1.56}}}, "ends_in_HSE06": {"start": [{"atom": "F290", "bonds_angstrom": {"H291": 0.973}}, {"atom": "H291", "bonds_angstrom": {"F290": 0.973}}, {"atom": "Si251", "bonds_angstrom": {"O289": 1.619, "O105": 1.625, "O220": 1.658}, "bond_angles_degrees": [98.1, 106.1, 107.0]}, {"atom": "Si217", "bonds_angstrom": {"O221": 1.608, "O272": 1.664, "O129": 1.704}, "bond_angles_degrees": [102.8, 103.4, 108.7]}], "end": [{"atom": "F290", "bonds_angstrom": {"Si251": 1.585}}, {"atom": "H291", "bonds_angstrom": {"Si217": 1.447}}, {"atom": "Si251", "bonds_angstrom": {"F290": 1.585, "O289": 1.592, "O220": 1.599, "O105": 1.604}, "bond_angles_degrees": [104.0, 107.5, 108.9, 109.8, 109.9, 116.5]}, {"atom": "Si217", "bonds_angstrom": {"H291": 1.447, "O221": 1.607, "O272": 1.621, "O129": 1.629}, "bond_angles_degrees": [104.4, 106.7, 109.4, 111.1, 112.5, 112.7]}]}, "near_atoms_in_HSE06_angstrom": {"start": {"H291": [0.02, 1.01, -0.49], "F290": [-0.81, 0.63, -0.82], "Si217": [1.65, -0.16, 0.78], "Si251": [-0.68, -1.57, 0.3], "O129": [1.23, 1.38, 0.2], "O97": [1.25, -0.38, -2.2], "O105": [-0.43, -2.12, -1.21], "O220": [-2.27, -1.1, 0.36], "Si94": [0.06, -1.44, -2.61], "O221": [1.87, 0.08, 2.36], "O169": [-2.79, 1.09, 1.49], "O272": [3.19, -0.53, 0.26], "O289": [-0.79, -2.86, 1.26], "Si175": [1.1, 3.02, 0.39], "O190": [-0.89, 0.05, 3.28], "Si160": [-3.38, 0.09, 0.35], "Si91": [2.28, 0.79, -2.76], "O99": [-1.84, 2.53, -2.17], "H102": [3.01, 1.41, -1.64], "O107": [0.16, 3.55, -0.83], "O106": [-3.49, 0.79, -1.09], "Si282": [-2.33, 0.71, 3.0], "Si95": [-2.86, 1.3, -2.5], "Si96": [-0.49, 3.42, -2.35], "Hf260": [0.99, -0.04, 4.06], "Si85": [-1.67, -0.32, -3.79], "O156": [2.7, -3.24, 2.07], "Si138": [-1.08, -3.85, 2.5], "O259": [1.37, -2.09, 4.16], "Si119": [4.73, -1.1, 0.15], "O262": [0.43, -4.31, 2.89], "H104": [-3.4, -4.5, -1.17], "Hf230": [-1.12, 2.17, 5.52], "Hf140": [-2.66, 4.36, 3.44], "O277": [-2.79, 3.14, 6.27]}, "top, those over 0.1 Å from the start": {"H291": [0.0, 0.0, 0.0], "F290": [-0.83, 0.39, -0.55], "Si217": [1.77, 0.0, 0.78], "Si251": [-1.04, -1.68, 0.16], "O129": [1.52, 1.54, 0.29], "O105": [-0.55, -2.18, -1.28], "O220": [-2.61, -1.26, 0.21], "O169": [-2.72, 0.98, 1.47], "O289": [-0.99, -2.87, 1.23], "Si160": [-3.47, 0.12, 0.32], "O99": [-1.71, 2.43, -2.11], "O262": [0.45, -4.25, 2.76]}, "end, those over 0.1 Å from the start": {"H291": [1.54, -0.97, 0.16], "F290": [-0.42, -1.17, 1.21], "Si217": [2.15, 0.2, 0.75], "Si251": [-1.23, -2.03, 0.16], "O129": [1.46, 1.57, 0.2], "O97": [1.14, -0.28, -2.2], "O105": [-0.37, -2.22, -1.18], "O220": [-2.57, -1.25, -0.23], "O221": [2.02, 0.22, 2.35], "O169": [-2.36, 0.78, 1.42], "O272": [3.72, 0.09, 0.34], "O289": [-1.6, -3.36, 0.96], "Si175": [1.15, 3.14, 0.41], "O190": [-0.88, 0.13, 3.62], "Si160": [-3.27, 0.12, 0.26], "O99": [-1.55, 2.36, -2.11], "O107": [0.26, 3.69, -0.84], "O106": [-3.44, 1.04, -1.04], "Si95": [-2.79, 1.37, -2.5], "Si96": [-0.38, 3.45, -2.34], "Hf260": [1.1, -0.01, 4.01], "Si138": [-1.29, -4.07, 2.39], "O259": [1.3, -2.05, 4.07], "Si119": [4.96, -0.92, 0.21], "O262": [0.34, -4.15, 2.54], "Hf230": [-1.09, 2.06, 5.43], "Hf140": [-2.75, 4.22, 3.61], "O277": [-2.84, 3.12, 6.12]}}, "other_routes_in_r²SCAN": ["Its top lies 0.04 eV over the given one's, and in it Si217–Si251 doesn't change as named.", "Its top lies 0.11 eV over the given one's, and in it Si217–Si251 doesn't change as named."], "in_a_second_code_eV": {"about": "r²SCAN single points on the same structures, over the start and uncorrected.", "VASP 6.6.1": {"top": 0.7, "end": -3.77}, "our DFT code": {"top": 0.7, "end": -3.76}}, "run_times": ["r²SCAN relaxation in our DFT code (289 atoms): 197 s on 16 vCPUs (AMD EPYC).", "r²SCAN single point with a search for lower states in our DFT code, 5 runs (288 to 290 atoms): 242 to 1,002 s each on 32 vCPUs (AMD EPYC, Intel Xeon).", "searches for saddles and their ends with a learned potential, and not DFT (290 atoms): 47 s on one shared H100.", "r²SCAN single point in our DFT code, 8 runs (290 atoms): 99 to 263 s each on 16 vCPUs (AMD EPYC, Intel Xeon).", "r²SCAN relaxation of a reaction's end in our DFT code, 15 runs (290 atoms): 176 to 938 s each on 16 vCPUs (AMD EPYC, AMD EPYC 9755, Intel Xeon, Intel Xeon 6975P-C).", "r²SCAN relaxation of a reaction's end in our DFT code, 2 runs (288 to 290 atoms): 15 to 18 s each on one H100.", "search of the reaction's routes with the learned potential PET-MAD (290 atoms): 569 s on 16 vCPUs (Intel Xeon).", "r²SCAN elastic band in our DFT code, 3 runs (290 atoms): 1,047 to 1,863 s each on 32 vCPUs (AMD EPYC, Intel Xeon).", "HSE06 relaxation in our DFT code (289 atoms): 642 s on 32 vCPUs (AMD EPYC).", "HSE06 single point with a search for lower states in our DFT code (289 atoms): 87 s on one H200.", "HSE06 relaxation of a reaction's end in our DFT code, 2 runs (290 atoms): 761 to 1,154 s each on 32 vCPUs (AMD EPYC 9755).", "HSE06 elastic band in our DFT code (290 atoms): 235 s on one H100.", "HSE06 single point with a search for lower states in our DFT code, 4 runs (288 to 290 atoms): 80 to 86 s each on one H100.", "HSE06 relaxation of a reaction's end in our DFT code (288 atoms): 31 s on one H100.", "HISS single point with a search for lower states in our DFT code, 5 runs (288 to 290 atoms): 100 to 123 s each on one H100.", "RPBE single point with a search for lower states in our DFT code, 4 runs (289 to 290 atoms): 91 to 348 s each on 32 vCPUs (AMD EPYC).", "RPBE single point with a search for lower states in our DFT code (288 atoms): 18 s on one H100.", "r²SCAN+rVV10 single point with a search for lower states in our DFT code, 4 runs (289 to 290 atoms): 119 to 1,049 s each on 32 vCPUs (AMD EPYC, Intel Xeon).", "r²SCAN+rVV10 single point with a search for lower states in our DFT code (288 atoms): 33 s on one H100.", "r²SCAN displacements of hydrogen in our DFT code, 3 runs (290 atoms): 571 to 644 s each on 16 vCPUs (AMD EPYC 9755, Intel Xeon 6975P-C)."]}